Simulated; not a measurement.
{"formula": "TiVO4", "space_group": "C2/m", "property": "infrared spectrum", "method": {"name": "PBEsol+U (U = 2.4 eV on V), from the harmonic vibrations at Γ and the Born charges", "program": "dft", "known_error": "In our tests of r²SCAN on 200 measured infrared and Raman lines of 41 crystals, half of the frequencies were within 1.6% and nine in ten within 7%, soft ones worst, but no intensity was compared with a measurement; none of those tests was in PBEsol+U."}, "notes": ["By symmetry, the optical modes are 12Ag + 6Bg, seen in Raman spectra alone; and 5Au + 10Bu, seen in infrared spectra alone.", "The lines are at their harmonic, transverse frequencies. Stability away from Γ wasn't calculated. Only some are described one by one, mostly the strongest. Intensities are areas, averaged over directions and for a mole of the formula as it's written. A relative one has the largest as 100, and is null where symmetry forbids the line. Brackets give the direction of the field that is absorbed. Only the main shares of the kinetic energy are given. A line with no motion named may still stretch bonds.", "The remaining notes are on the crystal's structure and ground state.", "r²SCAN+U can choose the wrong magnetic order, or give one to a crystal that really has none.", "A U can give moments to a compound with one d electron that really has none, as it does the metal SrVO₃, and VO₂, whose ions really pair."], "caution": "The crystal's structure or ground state is in some doubt; see the notes after the results.", "structure": {"cell": {"a": 12.203, "b": 3.741, "c": 6.449, "beta": 106.91}, "sites": [["Ti", "4i", 0.1006, 0, 0.197], ["V", "4i", 0.1982, 0, 0.7809], ["O", "4i", 0.0576, 0, 0.8724], ["O", "4i", 0.1338, 0, 0.5147], ["O", "4i", 0.2614, 0, 0.1455], ["O", "4i", 0.3594, 0, 0.7855]], "relaxed_in": "r²SCAN+U (U = 1.4 eV on Ti and 1 eV on V)", "starting_structure": "a calculated one from the Alexandria database"}, "values": {"infrared_active_lines": 15, "strongest_line_cm-1": 471, "its_intensity_km_per_mol": 3005, "total_intensity_km_per_mol": 11290, "highest_polar_longitudinal_frequency_cm-1": 1010, "lines": [{"frequency_cm-1": 125, "symmetry": "Bg", "relative_intensity": null, "raman_active": true, "kinetic_energy": "Ti 75%"}, {"frequency_cm-1": 215, "symmetry": "Bu (⊥ b)", "relative_intensity": 15, "raman_active": false, "kinetic_energy": "O 63%, Ti 30%"}, {"frequency_cm-1": 275, "symmetry": "Bu (⊥ b)", "relative_intensity": 60, "raman_active": false, "kinetic_energy": "O 61%, Ti 34%"}, {"frequency_cm-1": 394, "symmetry": "Bu (⊥ b)", "relative_intensity": 22, "raman_active": false, "kinetic_energy": "V 58%, O 23%, Ti 19%", "motion": "stretches V–O"}, {"frequency_cm-1": 432, "symmetry": "Bu (⊥ b)", "relative_intensity": 16, "raman_active": false, "kinetic_energy": "O 65%, V 30%"}, {"frequency_cm-1": 459, "symmetry": "Bu (⊥ b)", "relative_intensity": 21, "raman_active": false, "kinetic_energy": "O 82%, Ti 15%"}, {"frequency_cm-1": 471, "symmetry": "Au (∥ b)", "relative_intensity": 100, "raman_active": false, "kinetic_energy": "O 81%, V 16%", "motion": "stretches V–O"}, {"frequency_cm-1": 504, "symmetry": "Bu (⊥ b)", "relative_intensity": 22, "raman_active": false, "kinetic_energy": "O 83%", "motion": "stretches V–O"}, {"frequency_cm-1": 698, "symmetry": "Bu (⊥ b)", "relative_intensity": 32, "raman_active": false, "kinetic_energy": "O 91%", "motion": "stretches V–O"}, {"frequency_cm-1": 860, "symmetry": "Bu (⊥ b)", "relative_intensity": 53, "raman_active": false, "kinetic_energy": "O 87%", "motion": "stretches V–O"}], "all_absorbing_lines_cm-1": [181, 215, 242, 275, 287, 291, 323, 394, 432, 459, 471, 504, 583, 698, 860], "their_relative_intensities": [12, 15, 0, 60, 1, 9, 11, 22, 16, 21, 100, 22, 1, 32, 53]}, "ground_state": {"method": "r²SCAN+U", "program": "dft", "energy_above_hull_meV_per_atom": 2, "magnetic_order": "ferromagnetic", "kind_of_order_is_decided_in_this_method": false}, "notes_on_the_results": {"notes": ["Perturbation theory here doesn't take r²SCAN+U with spin, so the crystal was relaxed again in PBEsol+U, with a U of 2.4 eV on V. These results are for that crystal, and the structure that is given is the one from which it began. The new cell is 0.9% smaller, and its gap on the k-mesh is 1.08 eV.", "The Born charges, as means over directions and each element's atoms, are 6.01 for Ti, 4.91 for V and −2.73 for O.", "The remaining notes are on the crystal's structure and ground state.", "The magnetic order is undecided, since the lowest states are too close to rank with confidence."]}, "run_times": {"this_property": ["PBEsol+U single point, 5 runs (12 atoms, spin-polarised): from 6 s (36 k-points, light settings) to 60 s (288 k-points) on 4 vCPUs, summing to 1.8 min.", "PBEsol+U search for the lowest filling of the orbitals, 2 runs (12 atoms, 16 k-points, spin-polarised, light settings): 5 to 29 s each on 4 vCPUs (AMD EPYC).", "PBEsol+U relaxation (12 atoms, 72 k-points, spin-polarised, 9 steps): 23 s on 16 vCPUs (AMD EPYC).", "PBEsol+U single point with band energies, 3 runs (12 atoms, 288 k-points, spin-polarised): from 8 s (bands at 68 k-points) to 11 s (bands at 144 k-points) on 16 vCPUs (AMD EPYC), summing to 28 s.", "PBEsol+U DFPT Γ-point phonons, permittivity and Born charges with their ground state (12 atoms, 160 k-points, 320-point k-mesh for the field's response in a reduced basis, spin-polarised): 6.9 min on 16 vCPUs (AMD EPYC).", "Together these used 2.2 vCPU-hours."]}}